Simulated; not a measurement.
{"material": "amorphous Hf₇₄Si₁₉Al₇ oxide", "nominal_atomic_percent": {"Al": 2.36, "Hf": 24.96, "O": 66.27, "Si": 6.41}, "how_its_cells_were_made": "The learned potential PET-MAD-S 1.6 cooled 6 melts of about 100 atoms (starting temperature 4100 to 4500 K) at 89 to 98 K/ps, with its pressure corrected to DFT's, to 45% of their starting temperature, and then to 300 K in a few ps. VASP, in r²SCAN+rVV10 without spin, then relaxed each glass's atoms and volume at 0 K. Springs kept the hot anions from pairing. So fast a quench leaves more disorder than a real glass has, and the composition may really crystallise or unmix.", "cell": "Number 6 of 6. One cell's values scatter about the glass's.", "atoms_in_the_cell": {"Al": 2, "Hf": 25, "O": 67, "Si": 7}, "structure": {"method": "A learned potential's quench, last relaxed in r²SCAN+rVV10 by our DFT code.", "cubic_cell_side_angstrom": 11.045, "positions_angstrom": {"Al": [[7.29, 3.86, 9.45], [9.11, 6.26, 8.63]], "Hf": [[11.03, 10.44, 7.24], [7.98, 6.11, 5.24], [6.63, 2.54, 4.6], [8.19, 1.15, 10.68], [9.89, 10.03, 1.67], [7.1, 0.51, 7.75], [2.96, 0.5, 7.78], [5.4, 5.53, 3.89], [0.95, 10.84, 4.21], [4.03, 9.24, 2.5], [4.4, 1.09, 10.62], [3.11, 8.79, 5.58], [2.08, 6.14, 3.33], [10.64, 4.97, 6.52], [7.03, 9.0, 4.11], [2.27, 3.51, 10.1], [1.63, 9.59, 10.5], [10.34, 8.04, 4.19], [6.18, 0.49, 2.32], [3.27, 6.82, 0.24], [1.13, 2.68, 2.48], [3.5, 2.49, 4.58], [5.27, 9.05, 8.59], [9.16, 2.23, 2.66], [1.54, 7.11, 8.73]], "O": [[7.33, 4.45, 4.29], [4.99, 1.48, 3.74], [8.94, 8.88, 0.37], [7.09, 10.99, 4.08], [6.46, 8.97, 10.22], [3.13, 8.05, 9.63], [2.41, 5.54, 9.75], [6.78, 6.92, 3.65], [1.74, 2.55, 0.67], [3.08, 10.76, 9.91], [4.88, 5.79, 0.06], [4.25, 3.19, 0.1], [4.99, 3.78, 4.93], [2.75, 9.9, 3.87], [5.21, 4.47, 2.24], [0.3, 9.43, 2.94], [6.59, 1.76, 6.4], [7.65, 2.18, 9.07], [8.37, 10.57, 9.5], [0.8, 7.44, 10.86], [0.17, 10.55, 0.25], [8.58, 7.81, 9.07], [8.81, 2.05, 4.68], [2.13, 1.37, 3.6], [0.3, 3.61, 9.64], [6.76, 3.92, 0.05], [2.8, 8.79, 0.96], [10.49, 3.65, 2.75], [10.77, 0.96, 2.76], [1.59, 4.8, 6.29], [1.8, 10.35, 6.17], [8.45, 8.05, 5.32], [6.08, 6.03, 6.01], [4.85, 8.71, 4.57], [9.17, 0.59, 7.05], [1.86, 5.58, 1.24], [3.54, 6.02, 4.88], [3.21, 2.13, 9.1], [8.89, 4.7, 9.55], [10.86, 6.16, 8.2], [4.27, 0.09, 1.45], [10.37, 5.28, 0.43], [9.98, 3.17, 6.71], [3.84, 9.68, 7.27], [2.28, 4.03, 3.55], [2.55, 7.16, 6.97], [1.05, 0.63, 8.28], [9.41, 2.73, 0.28], [8.85, 8.89, 3.04], [3.72, 7.01, 2.49], [3.28, 1.75, 6.31], [6.64, 9.68, 7.33], [8.69, 5.63, 7.06], [4.02, 5.02, 7.32], [1.48, 7.58, 4.6], [10.11, 5.97, 4.89], [0.15, 6.82, 2.47], [5.31, 0.37, 8.87], [6.04, 9.44, 2.3], [10.66, 9.53, 5.44], [0.71, 8.99, 8.62], [8.5, 0.46, 1.56], [7.17, 2.32, 2.61], [0.08, 1.08, 5.61], [5.34, 7.15, 8.19], [6.34, 1.05, 0.26], [6.37, 4.7, 8.33]], "Si": [[5.33, 4.33, 0.64], [5.5, 5.72, 7.5], [0.39, 6.34, 0.96], [2.93, 5.67, 6.36], [8.07, 8.97, 10.07], [9.72, 1.75, 6.0], [10.06, 4.01, 10.51]]}}, "density": {"method": "The volume that VASP's r²SCAN+rVV10 gave after the learned potential's quench.", "known_error": "It was 4% from the measured density (root mean square) in 45 oxide glasses and dense films.", "g_per_cm3": 7.13}, "thermal_conductivity": {"method": "Calculated by the harmonic theory of Allen and Feldman, in r²SCAN+rVV10 without spin, by our plane-wave PAW DFT code. That relaxed the cell's atoms again at its volume, to 0.003 eV/Å, and found its force constants by perturbation theory, at 500 eV and Γ. They were interpolated to 4×4×4 wavevectors, with the long-ranged forces of the Born charges. A mode's diffusivity sums its couplings to the others by the heat flux, and we gave that sum's delta function a Gaussian's standard deviation of 1.2 meV, which is four spacings of the lower half of the modes. The modes have Bose–Einstein statistics, and the structure is frozen at every temperature. Anharmonicity, the long free paths of sound waves, any electrons' heat and a film's interfaces are left out.", "known_error": "It usually reads low, and it failed its check on films. For about 55 bulk oxide glasses at room temperature, it gave a median 0.8 of the measured value, and 0.65 to 1.1 for eight in ten. About a quarter of those were measured as diffusivities, which we multiplied by our own heat capacities. For 19 oxide and nitride films the median was 0.8 too, but that range was 0.5 to 1.6, and it predicted the changes between one laboratory's films no better than assuming none. In–Zn and In–Ga–Zn oxides read 0.45 to 0.75, and no oxide of Hf or Zr could be checked. Other temperatures are nearly unchecked, and the cold values can be much lower still, as Si₃N₄'s was at 100 K.", "at_300_k_w_per_m_k": 0.654, "along_x_y_and_z_at_300_k_w_per_m_k": [0.719, 0.608, 0.636], "by_temperature_w_per_m_k": {"100 K": 0.329, "150 K": 0.447, "200 K": 0.537, "250 K": 0.604, "300 K": 0.654, "400 K": 0.719, "500 K": 0.757, "600 K": 0.78}}, "dielectric_response": {"method": "Perturbation theory in r²SCAN+rVV10 by our DFT code, on a shifted 2×2×2 mesh, with the ions' part from the harmonic modes at Γ. One soft mode can dominate that part in a cell.", "known_error": "These weren't themselves checked against measurements. In 356 oxide cells both constants were a median 2% above those of a method in VASP, whose static constant erred by about 25% against measured oxides. That one was 1.6 to 1.8 times too high for five of nine films with much La or Zr, and only 0.4 to 0.6 of the four highest measured constants, those of Nb₂O₅, SrTa₂O₆, LaLuO₃ and a bismuth borate.", "electronic_dielectric_constant": 3.58, "static_dielectric_constant": 12.5, "mean_born_charges_e": {"Al": 2.96, "Hf": 4.71, "O": -2.21, "Si": 3.52}}, "run_times": ["r²SCAN+rVV10 relaxation, perturbation theory with a field and Allen–Feldman sums in our DFT code (101 atoms): 1,018 s on 16 vCPUs (AMD EPYC)."]}